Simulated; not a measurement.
{"formula": "Rh4Pd2In2C", "space_group": "P4/mmm", "property": "band gap", "method": {"name": "HSE06, without phonons or spin–orbit coupling", "program": "dft", "known_error": "In our tests HSE06 closed several narrow gaps, of up to 0.3 eV, and an optical one of 0.75 eV. A zero can also be false where the real crystal has a lower symmetry."}, "structure": {"cell": {"a": 4.081, "c": 7.871}, "sites": [["Rh", "2e", 0, 0.5, 0.5], ["Rh", "2g", 0, 0, 0.2479], ["Pd", "2f", 0, 0.5, 0], ["In", "2h", 0.5, 0.5, 0.2421], ["C", "1b", 0, 0, 0.5]], "relaxed_in": "r²SCAN", "starting_structure": "a calculated one, made by putting other elements into a structure from the Materials Project or the Crystallography Open Database and relaxing it with the learned potential PET-OMat"}, "values": {"band_gap_eV": 0.0, "band_gap_with_spin_orbit_eV": null}, "ground_state": {"method": "r²SCAN", "program": "dft", "energy_above_hull_meV_per_atom": 41, "band_gap_eV": 0.0, "magnetic_order": "none"}, "notes_on_the_results": {"notes": ["HSE06 with spin–orbit coupling wasn't run, since so plain a metal would have no gap with it either."]}, "run_times": {"this_property": ["HSE06 single point with band energies (9 atoms, 128 k-points, bands at 6 k-points): 24 s on 16 vCPUs (AMD EPYC)."]}}